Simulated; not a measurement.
{"material": "amorphous SiO₂/largely crystalline HfO₂ with an oxide layer of 50% Pb and 50% Ti", "family": "dipole layers between amorphous silica and largely crystalline hafnia", "design": {"dopant": "Ti", "codopant": "Pb", "share": 50}, "added_cations_1e14_per_cm2": {"Pb": 3.63, "Ti": 3.63}, "method": "Learned potentials made this structure. NEP89 quenched the two films, and PET-MAD relaxed them, and then, with every mass set to 25 u, melted the middle of the stack at 5000 K, held it at 3200 K for 4.5 ps, cooled it to 1400 K in 9 ps and then to 100 K, and relaxed it. r²SCAN at 500 eV (PAW, Γ point, dipole correction) then relaxed it for up to 12 steps, towards 0.12 eV/Å. Atoms tagged 0 stayed where the potentials put them, and those tagged 2 moved as one body. The undoped stacks' and crystalline oxides' values were calculated beforehand in the DFT code, with the same PAW files. A threshold shift is the vacuum step of a blank, which is the same stack with a layer of HfO₂, less this stack's.", "check_against_measurements": "This method missed its check: for six elements, differences between mean shifts were 0.32 V off, where 0.25 was allowed and predicting no change gives 0.44. That supports a large change's direction, and not its size. The other quantities are unchecked. No measured shift was compared for Pb. Measured with Ti alone, in other stacks: about +0.25 V for 1 nm of its oxide (Maeng et al., Applied Physics Letters 96, 082905, 2010).", "limits": "There is no silicon channel, gate metal or fixed charge, and the layer was put at the interface by hand. The potentials have no explicit long-range electrostatics. PET-MAD's energies favour large dipoles more than r²SCAN's do, so it probably exaggerates differences between layers. The slab's free faces can set its gap. The melt's height is fixed by an assumed volume for each oxide, which the added thickness mostly repeats.", "note": "This is one small glass. Its step scatters from glass to glass by 0.6 to 1.2 V, depending on the layer, so only the mean of many is a prediction. A state's shares are as the DFT code divides it among the atoms, and another division would give other shares.", "zero_of_the_shifts": "The blank only adds HfO₂ to HfO₂, which should shift nothing, yet its vacuum step lies 0.26 ± 0.05 V from that of the stack with no layer, for an unknown cause. So the zero of these shifts is unsure by about that much, and those from the blank were mostly more negative than the measured ones.", "threshold_shift_of_all_cells_V": {"mean": -0.456, "standard_error": 0.061, "cells": 127, "mean_from_the_stack_with_no_layer": -0.196}, "r2SCAN": {"vacuum_step_hafnia_less_silica_eV": -1.21, "slab_gap_eV": 3.393, "highest_filled_state_shares": {"Si": 0.03, "O": 0.87, "Hf": 0.0, "Pb": 0.1, "Ti": 0.0}, "lowest_empty_state_shares": {"Si": 0.01, "O": 0.33, "Hf": 0.04, "Pb": 0.55, "Ti": 0.09}, "threshold_shift_V": -0.298, "largest_force_left_eV_per_angstrom": 0.085, "dopants": {"Pb": {"effective_coordination_number": 3.02, "oxygen_bond_angstrom": 2.301, "share_of_its_oxygens_on_Si": 0.38, "share_of_its_oxygens_on_Hf": 0.62}, "Ti": {"effective_coordination_number": 4.54, "oxygen_bond_angstrom": 1.867, "share_of_its_oxygens_on_Si": 0.35, "share_of_its_oxygens_on_Hf": 0.53}}, "Si_O_Si_bridges": 43, "oxygens_on_one_Si": 10, "O_O_bonds": 0}, "structure_from_the_learned_potentials": {"cell_angstrom": [10.5, 10.5, 29.0], "elements": "Si O O O O O O Si O Si O O Si O Si Si O O O O O O O Si O Si Si Si O Si O O Si O Si O O O Si Si O O O O O O Si Si O O O O O O Si Si O O O O O Si Si O O O O Si O Si O Si O Hf Hf O Hf Hf Hf O O Hf Hf O O Hf Hf O Hf O O O O O O O Hf O Hf Hf O O O Hf O O O O O O Hf O O Hf O O O Hf O O O Hf O O O Hf O Hf O O O O O O O Hf Hf O Hf Hf O O O O Pb Pb O O O Ti O O O Ti O O Ti O O O Pb Pb O Ti", "tags": "00010101010100010110011010101001110000010110100111100011001011001011111012222121222122121121212221111221221122111111122222211221112121211221211111111111111111111111", "positions_angstrom": [[4.192, 7.309, 6.132], [10.113, 2.678, 6.808], [5.676, 0.878, 5.01], [3.452, 6.745, 15.397], [7.445, 2.252, 6.516], [3.885, 4.766, 12.057], [2.158, 2.069, 6.287], [4.686, 8.661, 11.639], [2.629, 6.923, 5.905], [8.877, 3.598, 13.501], [1.363, 6.406, 8.233], [1.871, 5.03, 10.425], [7.486, 5.762, 8.467], [6.693, 7.176, 8.354], [5.198, 10.013, 5.829], [8.262, 0.334, 9.689], [8.448, 8.192, 6.266], [7.901, 5.079, 9.882], [1.977, 7.65, 10.292], [10.499, 6.681, 5.865], [5.989, 3.708, 5.142], [2.062, 2.379, 10.843], [3.155, 8.965, 12.141], [3.377, 1.341, 7.082], [0.438, 8.712, 12.057], [1.363, 6.176, 6.605], [9.827, 9.89, 12.36], [5.959, 2.256, 5.893], [5.657, 9.823, 12.169], [1.162, 3.162, 6.968], [6.44, 9.789, 6.851], [9.072, 4.767, 12.359], [1.174, 6.359, 9.822], [9.242, 10.471, 10.948], [8.837, 1.728, 7.113], [5.156, 6.067, 5.773], [8.263, 9.516, 8.669], [6.666, 4.734, 7.513], [5.213, 7.354, 8.97], [6.62, 3.466, 15.601], [4.788, 8.552, 5.226], [4.194, 0.861, 10.748], [4.963, 6.005, 9.876], [4.737, 2.256, 6.993], [6.814, 0.73, 10.302], [1.644, 3.34, 8.524], [6.424, 5.077, 5.919], [5.674, 0.805, 11.452], [5.688, 2.009, 12.481], [10.134, 3.485, 14.552], [7.514, 4.055, 14.329], [8.926, 6.031, 7.783], [8.643, 1.626, 8.721], [3.774, 10.405, 6.499], [2.724, 1.033, 10.157], [9.275, 4.939, 10.744], [4.245, 7.67, 7.73], [7.83, 5.786, 5.418], [4.939, 8.568, 10.025], [1.404, 4.589, 6.282], [5.525, 4.698, 15.682], [1.807, 8.929, 11.245], [8.938, 6.659, 6.273], [8.978, 0.225, 6.501], [8.76, 2.057, 13.13], [2.813, 1.052, 8.58], [10.146, 6.284, 10.396], [1.286, 3.576, 10.061], [10.179, 3.641, 10.308], [5.041, 5.687, 11.501], [4.994, 7.206, 12.269], [8.029, 9.513, 7.058], [0.219, 0.4, 13.287], [9.63, 1.63, 23.563], [4.382, 9.463, 22.462], [0.884, 8.024, 23.986], [6.131, 1.628, 23.564], [2.348, 0.194, 16.53], [9.63, 6.879, 23.562], [4.427, 9.776, 20.263], [2.632, 8.346, 22.17], [7.88, 9.466, 22.465], [2.632, 6.876, 23.559], [6.317, 9.476, 18.505], [0.878, 5.583, 23.929], [0.881, 4.212, 22.46], [9.689, 5.709, 19.79], [7.876, 5.586, 23.935], [2.54, 0.712, 19.892], [0.886, 9.717, 20.359], [7.882, 2.778, 23.989], [9.342, 4.208, 18.481], [6.132, 3.098, 22.174], [1.334, 8.938, 16.408], [7.883, 8.027, 23.99], [4.381, 8.024, 23.988], [7.88, 4.216, 22.463], [2.742, 7.223, 18.186], [8.118, 8.443, 18.326], [6.223, 0.497, 19.848], [7.951, 9.772, 20.344], [2.632, 3.096, 22.168], [4.379, 2.775, 23.988], [4.378, 8.602, 18.59], [7.876, 0.336, 23.938], [9.619, 0.377, 21.978], [5.549, 7.048, 17.817], [6.233, 9.7, 14.764], [0.884, 2.774, 23.987], [2.627, 0.372, 21.977], [2.64, 5.844, 19.853], [7.752, 4.485, 20.342], [9.727, 9.705, 18.365], [4.42, 3.058, 18.808], [0.962, 4.547, 20.222], [4.399, 7.058, 20.116], [5.724, 2.123, 15.422], [0.882, 9.462, 22.461], [9.63, 8.35, 22.174], [6.127, 0.375, 21.978], [0.878, 0.333, 23.93], [4.381, 4.213, 22.461], [2.628, 5.622, 21.976], [8.152, 1.781, 19.612], [2.977, 1.784, 17.97], [6.132, 6.876, 23.562], [6.125, 5.625, 21.976], [6.071, 5.9, 19.879], [0.776, 1.685, 19.48], [8.12, 8.343, 16.326], [4.382, 0.333, 23.933], [3.192, 4.651, 18.038], [6.132, 8.349, 22.174], [4.262, 1.758, 20.289], [9.619, 5.626, 21.977], [4.331, 5.84, 16.83], [9.685, 0.5, 19.918], [9.631, 3.1, 22.174], [2.632, 1.627, 23.561], [0.917, 8.37, 18.576], [4.381, 5.582, 23.932], [7.778, 6.957, 19.68], [4.394, 10.003, 16.91], [0.961, 7.023, 20.082], [1.546, 7.475, 14.763], [0.874, 3.237, 17.652], [4.298, 4.46, 20.364], [7.673, 3.271, 16.789], [1.712, 10.324, 10.47], [8.019, 9.534, 14.982], [9.824, 7.095, 18.211], [8.722, 9.146, 13.302], [0.869, 1.437, 15.983], [5.082, 0.373, 15.46], [6.034, 1.937, 18.436], [6.466, 5.228, 12.067], [7.673, 3.36, 18.645], [3.404, 0.487, 14.821], [2.513, 9.781, 18.482], [5.992, 4.472, 18.438], [3.804, 2.922, 13.168], [6.809, 6.329, 13.839], [8.764, 0.579, 15.477], [10.051, 1.539, 14.563]]}, "structure_after_r2SCAN": {"cell_angstrom": [10.5, 10.5, 29.0], "elements": "Si O O O O O O Si O Si O O Si O Si Si O O O O O O O Si O Si Si Si O Si O O Si O Si O O O Si Si O O O O O O Si Si O O O O O O Si Si O O O O O Si Si O O O O Si O Si O Si O Hf Hf O Hf Hf Hf O O Hf Hf O O Hf Hf O Hf O O O O O O O Hf O Hf Hf O O O Hf O O O O O O Hf O O Hf O O O Hf O O O Hf O O O Hf O Hf O O O O O O O Hf Hf O Hf Hf O O O O Pb Pb O O O Ti O O O Ti O O Ti O O O Pb Pb O Ti", "tags": "00010101010100010110011010101001110000010110100111100011001011001011111012222121222122121121212221111221221122111111122222211221112121211221211111111111111111111111", "positions_angstrom": [[4.192, 7.309, 6.132], [10.113, 2.678, 6.808], [5.676, 0.878, 5.01], [3.728, 7.288, 15.402], [7.445, 2.252, 6.516], [3.897, 4.77, 11.993], [2.158, 2.069, 6.287], [4.704, 8.65, 11.635], [2.629, 6.923, 5.905], [9.011, 3.796, 13.488], [1.363, 6.406, 8.233], [1.882, 5.073, 10.42], [7.486, 5.762, 8.467], [6.693, 7.176, 8.354], [5.198, 10.013, 5.829], [8.286, 0.342, 9.698], [8.448, 8.192, 6.266], [7.915, 5.101, 9.88], [1.992, 7.702, 10.289], [10.499, 6.681, 5.865], [5.989, 3.708, 5.142], [2.112, 2.428, 10.835], [3.183, 8.967, 12.168], [3.377, 1.341, 7.082], [0.482, 8.803, 12.082], [1.363, 6.176, 6.605], [9.935, 10.049, 12.357], [5.959, 2.256, 5.893], [5.685, 9.785, 12.18], [1.162, 3.162, 6.968], [6.44, 9.789, 6.851], [9.138, 4.946, 12.322], [1.195, 6.403, 9.815], [9.333, 10.543, 10.918], [8.837, 1.728, 7.113], [5.156, 6.067, 5.773], [8.263, 9.516, 8.669], [6.666, 4.734, 7.513], [5.213, 7.354, 8.97], [6.794, 3.895, 15.628], [4.788, 8.552, 5.226], [4.255, 0.929, 10.756], [4.976, 6.006, 9.864], [4.737, 2.256, 6.993], [6.869, 0.738, 10.385], [1.644, 3.34, 8.524], [6.424, 5.077, 5.919], [5.709, 0.793, 11.524], [5.689, 1.904, 12.661], [10.301, 3.736, 14.482], [7.677, 4.316, 14.3], [8.926, 6.031, 7.783], [8.643, 1.626, 8.721], [3.774, 10.405, 6.499], [2.785, 1.08, 10.164], [9.311, 5.007, 10.704], [4.245, 7.67, 7.73], [7.83, 5.786, 5.418], [4.933, 8.575, 10.018], [1.404, 4.589, 6.282], [5.791, 5.197, 15.682], [1.843, 8.965, 11.254], [8.938, 6.659, 6.273], [8.978, 0.225, 6.501], [8.91, 2.252, 13.13], [2.813, 1.052, 8.58], [10.16, 6.357, 10.345], [1.31, 3.615, 10.058], [10.204, 3.689, 10.315], [5.071, 5.685, 11.488], [5.021, 7.198, 12.25], [8.029, 9.513, 7.058], [0.364, 0.573, 13.234], [9.893, 2.234, 23.55], [4.646, 10.067, 22.448], [1.147, 8.628, 23.973], [6.394, 2.232, 23.55], [2.613, 0.696, 16.531], [9.893, 7.483, 23.548], [4.685, 10.372, 20.247], [2.895, 8.951, 22.156], [8.143, 10.07, 22.452], [2.895, 7.48, 23.546], [6.575, 10.03, 18.509], [1.141, 6.188, 23.915], [1.144, 4.817, 22.447], [9.946, 6.256, 19.773], [8.139, 6.19, 23.922], [2.79, 1.286, 19.872], [1.146, 10.31, 20.346], [8.145, 3.382, 23.976], [9.598, 4.765, 18.439], [6.395, 3.703, 22.16], [1.582, 9.462, 16.44], [8.146, 8.632, 23.976], [4.644, 8.628, 23.974], [8.143, 4.82, 22.45], [3.007, 7.779, 18.188], [8.369, 8.977, 18.349], [6.487, 1.058, 19.839], [8.213, 10.348, 20.335], [2.894, 3.7, 22.155], [4.642, 3.379, 23.974], [4.64, 9.157, 18.603], [8.14, 0.941, 23.924], [9.882, 0.981, 21.965], [5.806, 7.575, 17.859], [6.45, 10.091, 14.758], [1.147, 3.379, 23.974], [2.89, 0.976, 21.964], [2.901, 6.418, 19.837], [8.02, 5.056, 20.32], [9.97, 10.247, 18.356], [4.665, 3.614, 18.792], [1.224, 5.117, 20.202], [4.658, 7.651, 20.134], [5.836, 2.594, 15.474], [1.145, 10.067, 22.448], [9.893, 8.955, 22.16], [6.39, 0.98, 21.964], [1.141, 0.938, 23.917], [4.644, 4.818, 22.447], [2.891, 6.226, 21.963], [8.414, 2.347, 19.599], [3.226, 2.332, 17.937], [6.395, 7.48, 23.549], [6.388, 6.229, 21.962], [6.319, 6.464, 19.858], [1.016, 2.246, 19.412], [8.298, 8.713, 16.368], [4.645, 0.937, 23.92], [3.449, 5.207, 18.008], [6.395, 8.953, 22.161], [4.48, 2.361, 20.289], [9.882, 6.23, 21.963], [4.616, 6.382, 16.819], [9.939, 1.062, 19.899], [9.894, 3.704, 22.16], [2.894, 2.231, 23.547], [1.172, 8.924, 18.581], [4.644, 6.186, 23.919], [8.037, 7.525, 19.71], [4.668, 10.549, 16.88], [1.23, 7.598, 20.089], [1.823, 8.019, 14.778], [1.122, 3.761, 17.582], [4.57, 5.051, 20.341], [7.893, 3.724, 16.778], [1.785, 10.372, 10.506], [8.212, 9.857, 15.003], [10.085, 7.641, 18.226], [8.823, 9.363, 13.322], [1.126, 1.876, 15.902], [5.296, 0.807, 15.353], [6.276, 2.493, 18.455], [6.491, 5.225, 12.052], [7.93, 3.915, 18.632], [3.581, 0.8, 14.754], [2.786, 10.327, 18.486], [6.263, 5.023, 18.419], [3.78, 2.971, 13.158], [7.074, 6.538, 13.622], [9.033, 0.875, 15.502], [10.279, 1.787, 14.522]]}, "run_times": ["melt and quench of 2 cells with the learned potential PET-MAD, 64 runs (164 atoms): 3,334 to 6,077 s each on 4 vCPUs (AMD EPYC).", "r²SCAN relaxation, 127 runs (164 atoms): 115 to 1,108 s each on 16 vCPUs (AMD EPYC, Intel Xeon).", "HSE06 single point, 4 runs (164 atoms): 477 to 693 s each on 16 vCPUs (AMD EPYC)."]}